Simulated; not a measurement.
{"formula": "NiS2O6F2", "space_group": "P-3", "property": "orbital make-up of the electronic states", "method": {"name": "r²SCAN+U+rVV10 (U = 2.4 eV on Ni), with Löwdin's projections of the states", "program": "our DFT code", "known_error": "In our tests on eleven compounds of Cr to Ni, VASP's U, which acts on other orbitals than our DFT code's, gave the d states 1 to 9 points more of the valence edge, in one made the lowest empty state another band's, and moved the d states' centre up by up to 0.4 eV and the anion's p down by up to 0.6 in the five where those were compared, while another choice of orbitals often changes a share by 10 to 60% of itself."}, "notes": ["Our DFT code projects the states on free atoms' orbitals, made orthogonal by Löwdin's method, and our own script averages over energy, so counts and shares are approximate.", "A shell's centre is the mean energy of the middle 80% of its filled states, over all its element's atoms, and its marks are the means around their 10% and 90% points. Its count includes its share of the bonds, so a formally empty shell has one too.", "What a shell has below the lowest energy that is counted, as in the 2s bands of N, O and F, is left out, so its count can be short.", "Energies are from the valence-band top, and states are counted down to −12 eV. A shell may have gaps between its marks, so its centre is a mean and needn't be a level. Weight in a distant band can pull a mark far out, and the centre too.", "The U lowers the filled states of the shell that it acts on and raises the empty ones, so these figures depend on its size.", "The shares of the highest filled and the lowest empty state are means over any states that are degenerate with them. Those within 0.3 eV can differ, since a flatter band nearby can outweigh that state.", "The rest of the states lies in shells that aren't named, such as most elements' outer s, or in no orbital, as between the atoms. Most metals' empty p shells aren't projected on, so their neighbours' counts and shares take in part of that weight.", "The remaining notes are on the crystal's structure and ground state.", "In our tests on oxides of divalent Mn or Ni, the gap in r²SCAN with a U was mostly too narrow, by up to 1.8 eV.", "r²SCAN+U+rVV10 can choose the wrong magnetic order, or give one to a crystal that really has none."], "caution": "The crystal's structure or ground state is in some doubt; see the notes after the results.", "structure": {"cell": {"a": 4.89, "c": 6.679}, "sites": [["Ni", "1a", 0, 0, 0], ["S", "2d", "1/3", "2/3", 0.2304], ["O", "6g", 0.0622, 0.3645, 0.1803], ["F", "2d", "1/3", "2/3", 0.4634]], "relaxed_in": "r²SCAN+U+rVV10 (U = 2.4 eV on Ni)", "starting_structure": "a calculated one from the Alexandria database"}, "values": {"filled_shells": {"Ni 3d": {"electrons_per_atom": 8.2, "centre_eV": -2.16, "lower_mark_eV": -5.0, "upper_mark_eV": -0.6}, "S 3p": {"electrons_per_atom": 1.3, "centre_eV": -6.55, "lower_mark_eV": -8.5, "upper_mark_eV": -2.9}, "O 2p": {"electrons_per_atom": 4.9, "centre_eV": -3.21, "lower_mark_eV": -7.2, "upper_mark_eV": -0.8}, "F 2p": {"electrons_per_atom": 5.4, "centre_eV": -5.07, "lower_mark_eV": -8.9, "upper_mark_eV": -2.6}}, "shares_within_0.3_eV_of_the_valence_band_top_percent": {"O 2p": 81, "Ni 3d": 16, "the rest": 1}, "shares_within_0.3_eV_of_the_conduction_band_bottom_percent": {"Ni 3d": 86, "O 2p": 6, "S 3p": 2, "F 2p": 1, "the rest": 5}, "shares_of_the_highest_filled_state_percent": {"O 2p": 81, "Ni 3d": 17, "the rest": 1}, "shares_of_the_lowest_empty_state_percent": {"Ni 3d": 85, "O 2p": 6, "S 3p": 2, "F 2p": 1, "the rest": 6}, "other_spins_edge_below_the_valence_band_top_eV": 0.33, "other_spins_edge_above_the_conduction_band_bottom_eV": 1.58, "top_and_bottom_have_opposite_spins": true}, "ground_state": {"method": "r²SCAN+U+rVV10", "program": "our DFT code", "energy_above_hull_meV_per_atom": 0, "magnetic_order": "ferromagnetic", "kind_of_order_is_decided_in_this_method": false}, "notes_on_the_results": {"notes": ["The remaining notes are on the crystal's structure and ground state.", "The magnetic order is undecided, since the lowest states are too close to rank with confidence."]}, "run_times": {"this_property": ["Our DFT code, r²SCAN+U+rVV10 single point with density of states (11 atoms, 144 k-points, 1,521-point k-mesh for the density of states, spin-polarised): 32 s on 16 vCPUs (AMD EPYC)."]}}